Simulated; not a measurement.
{"formula": "ScAl2CON", "space_group": "R-3m", "property": "infrared spectrum", "method": {"name": "r²SCAN, from the harmonic vibrations at Γ and the Born charges", "program": "dft", "known_error": "In our tests of r²SCAN on 200 measured infrared and Raman lines of 41 crystals, half of the frequencies were within 1.6% and nine in ten within 7%, soft ones worst, but no intensity was compared with a measurement."}, "notes": ["By symmetry, the optical modes are 5A1g + 5Eg, seen in Raman spectra alone; and 6A2u + 6Eu, seen in infrared spectra alone.", "Only a few kinds of bond are examined in naming a mode's motion, so it may also stretch others.", "The lines are at their harmonic, transverse frequencies. Stability away from Γ wasn't calculated. Intensities are areas, averaged over directions and for a mole of the formula as it's written. A relative one has the largest as 100, and is null where symmetry forbids the line. Brackets give the direction of the field that is absorbed. Only the main shares of the kinetic energy are given."], "caution": "The crystal's structure or ground state is in some doubt; see the notes after the results.", "structure": {"cell": {"a": 3.226, "c": 44.404}, "sites": [["Sc", "3a", 0, 0, 0], ["Sc", "3b", 0, 0, 0.5], ["Al", "6c", 0, 0, 0.1172], ["Al", "6c", 0, 0, 0.2686], ["C", "6c", 0, 0, 0.1996], ["O", "6c", 0, 0, 0.3104], ["N", "6c", 0, 0, 0.0734]], "relaxed_in": "r²SCAN", "starting_structure": "a calculated one from the Materials Cloud three-dimensional crystals database, as copied in the data set Massive Atomic Diversity"}, "values": {"infrared_active_lines": 12, "strongest_line_cm-1": 633, "its_intensity_km_per_mol": 2827, "total_intensity_km_per_mol": 8824, "highest_polar_longitudinal_frequency_cm-1": 833, "lines": [{"frequency_cm-1": 116, "symmetry": "Eu (⊥ c)", "relative_intensity": 0, "raman_active": false, "kinetic_energy": "Sc 66%, O 15%"}, {"frequency_cm-1": 146, "symmetry": "Eg", "relative_intensity": null, "raman_active": true, "kinetic_energy": "Al 69%, N 24%"}, {"frequency_cm-1": 160, "symmetry": "A2u (∥ c)", "relative_intensity": 7, "raman_active": false, "kinetic_energy": "Sc 56%, Al 21%, C 15%"}, {"frequency_cm-1": 193, "symmetry": "Eu (⊥ c)", "relative_intensity": 6, "raman_active": false, "kinetic_energy": "Sc 45%, Al 38%, N 17%"}, {"frequency_cm-1": 234, "symmetry": "A1g", "relative_intensity": null, "raman_active": true, "kinetic_energy": "Al 66%, N 22%"}, {"frequency_cm-1": 249, "symmetry": "Eg", "relative_intensity": null, "raman_active": true, "kinetic_energy": "Al 76%, C 18%"}, {"frequency_cm-1": 258, "symmetry": "Eu (⊥ c)", "relative_intensity": 9, "raman_active": false, "kinetic_energy": "Al 50%, Sc 34%"}, {"frequency_cm-1": 351, "symmetry": "A2u (∥ c)", "relative_intensity": 13, "raman_active": false, "kinetic_energy": "Sc 56%, N 22%, Al 18%"}, {"frequency_cm-1": 362, "symmetry": "Eu (⊥ c)", "relative_intensity": 38, "raman_active": false, "kinetic_energy": "O 72%, Sc 24%"}, {"frequency_cm-1": 397, "symmetry": "A1g", "relative_intensity": null, "raman_active": true, "kinetic_energy": "Al 75%, C 17%"}, {"frequency_cm-1": 428, "symmetry": "Eg", "relative_intensity": null, "raman_active": true, "kinetic_energy": "O 98%"}, {"frequency_cm-1": 436, "symmetry": "A2u (∥ c)", "relative_intensity": 43, "raman_active": false, "kinetic_energy": "Al 43%, Sc 26%, C 17%"}, {"frequency_cm-1": 528, "symmetry": "A2u (∥ c)", "relative_intensity": 36, "raman_active": false, "kinetic_energy": "Al 51%, O 27%, Sc 16%"}, {"frequency_cm-1": 633, "symmetry": "Eu (⊥ c)", "relative_intensity": 100, "raman_active": false, "kinetic_energy": "C 72%, Al 28%"}, {"frequency_cm-1": 654, "symmetry": "A1g", "relative_intensity": null, "raman_active": true, "kinetic_energy": "C 58%, N 26%"}, {"frequency_cm-1": 661, "symmetry": "Eg", "relative_intensity": null, "raman_active": true, "kinetic_energy": "C 73%, Al 23%"}, {"frequency_cm-1": 670, "symmetry": "Eu (⊥ c)", "relative_intensity": 56, "raman_active": false, "kinetic_energy": "N 69%, Al 31%", "motion": "stretches Al–N"}, {"frequency_cm-1": 671, "symmetry": "Eg", "relative_intensity": null, "raman_active": true, "kinetic_energy": "N 65%, Al 31%", "motion": "stretches Al–N"}, {"frequency_cm-1": 671, "symmetry": "A2u (∥ c)", "relative_intensity": 3, "raman_active": false, "kinetic_energy": "C 43%, N 40%"}, {"frequency_cm-1": 724, "symmetry": "A1g", "relative_intensity": null, "raman_active": true, "kinetic_energy": "O 50%, Al 20%, C 16%"}, {"frequency_cm-1": 734, "symmetry": "A2u (∥ c)", "relative_intensity": 0, "raman_active": false, "kinetic_energy": "O 41%, N 22%, Al 17%"}, {"frequency_cm-1": 772, "symmetry": "A1g", "relative_intensity": null, "raman_active": true, "kinetic_energy": "N 38%, Al 32%, O 25%", "motion": "stretches Al–N and Al–O"}]}, "ground_state": {"method": "r²SCAN", "program": "dft", "energy_above_hull_meV_per_atom": 24, "magnetic_order": "none"}, "notes_on_the_results": {"notes": ["The Born charges, as means over directions and each element's atoms, are 3.89 for Sc, 2.58 for Al, −3.48 for C, −2.84 for O and −2.74 for N. A line's dipole needn't follow from the mean Born charges, since their principal values run from 1.95 to 4.83 for Sc, from 1.85 to 3.88 for Al, from −4.08 to −2.27 for C and from −3.68 to −2.42 for O.", "The remaining notes are on the crystal's structure and ground state.", "In r²SCAN, a gap as narrow as this crystal's is often half the real one, or less."]}, "run_times": {"this_property": ["r²SCAN DFPT Γ-point phonons, permittivity and Born charges with their ground state (12 atoms, 200 k-points, 675-point k-mesh for the density and further k-points of its own for the field's response): 36 s on 16 vCPUs (AMD EPYC)."]}}